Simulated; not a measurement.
{"formula": "SrMgSn(PO4)2", "space_group": "P-1", "property": "Bader charges", "method": {"name": "r²SCAN, with Bader's analysis of the density", "program": "our DFT code", "known_error": "In our tests on over 100 crystals, our DFT code's and VASP's mean charges of an element differed by 0.01 e in the median, and by about 0.3 e at most, in perchlorates, where our DFT code's match a calculation with all the electrons."}, "notes": ["Sites are numbered by element in the order of the structure's list, and are given only where an element's atoms differ by 0.05 e or more.", "A Bader charge is not an oxidation state: in a salt it's usually smaller, and in an alloy it also counts how the atoms share the space.", "Our own script averages the atoms' charges, and gives any maximum of the density on a bond between two like atoms of a non-metal or metalloid to those atoms.", "The values leave out spin–orbit coupling.", "The remaining notes are on the crystal's structure and ground state.", "The gap in r²SCAN is typically 20 to 30% too narrow, by our tests."], "caution": "The crystal's structure or ground state is in some doubt; see the notes after the results.", "structure": {"cell": {"a": 5.393, "b": 8.337, "c": 9.518, "alpha": 110.28, "beta": 106.14, "gamma": 92.78}, "sites": [["Sr", "2i", 0.1065, 0.2588, 0.5049], ["Mg", "2i", 0.3832, 0.6963, 0.8863], ["Sn", "2i", 0.0182, 0.8381, 0.1218], ["P", "2i", 0.1809, 0.5157, 0.2458], ["P", "2i", 0.4484, 0.9821, 0.7361], ["O", "2i", 0.0517, 0.6019, 0.8995], ["O", "2i", 0.1399, 0.7073, 0.2743], ["O", "2i", 0.1621, 0.4877, 0.3921], ["O", "2i", 0.2394, 0.0436, 0.6328], ["O", "2i", 0.312, 0.0631, 0.3198], ["O", "2i", 0.3126, 0.8277, 0.7532], ["O", "2i", 0.4417, 0.4887, 0.2128], ["O", "2i", 0.4144, 0.8671, 0.0988]], "relaxed_in": "r²SCAN", "starting_structure": "a calculated one from the Alexandria database"}, "values": {"mean_charges_e": {"Sr": 1.72, "Mg": 1.77, "Sn": 1.45, "P": 3.87, "O": -1.59}, "charges_of_unlike_sites_e": {"O1": -1.61, "O2": -1.52, "O3": -1.58, "O4": -1.57, "O5": -1.55, "O6": -1.63, "O7": -1.63, "O8": -1.59}, "mean_basin_volumes_Å3": {"Sr": 17.8, "Mg": 5.3, "Sn": 23.5, "P": 2.8, "O": 17.2}}, "ground_state": {"method": "r²SCAN", "program": "our DFT code", "energy_above_hull_meV_per_atom": 45, "magnetic_order": "none"}, "notes_on_the_results": {"notes": ["The remaining notes are on the crystal's structure and ground state.", "The crystal's relaxation moved far from the starting structure."]}, "run_times": {"this_property": ["Our DFT code, r²SCAN single point with Bader charges (26 atoms, 112 k-points): 54 s on 16 vCPUs (AMD EPYC)."]}}